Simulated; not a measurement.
{"formula": "Cs2GeO3", "space_group": "P2_1/c", "property": "orbital make-up of the electronic states", "method": {"name": "r²SCAN, with Löwdin's projections of the states", "program": "our DFT code", "known_error": "In our tests on 61 crystals, our DFT code and VASP agreed within 0.05 eV on a centre and 1 point on a share nine times in ten, but another choice of orbitals often changes a share by 10 to 60% of itself, and typically moves a centre by 0.1 eV, or by 0.3 for an early metal's d and 0.7 for a metal's p."}, "notes": ["Our DFT code projects the states on free atoms' orbitals, made orthogonal by Löwdin's method, and our own script averages over energy, so counts and shares are approximate.", "A shell's centre is the mean energy of the middle 80% of its filled states, over all its element's atoms, and its marks are the means around their 10% and 90% points. Its count includes its share of the bonds, so a formally empty shell has one too.", "What a shell has below the lowest energy that is counted, as in the 2s bands of N, O and F, is left out, so its count can be short.", "Energies are from the valence-band top, and states are counted down to −12 eV, or −17 for Cs 5p and Ge 4s. A shell may have gaps between its marks, so its centre is a mean and needn't be a level. Weight in a distant band can pull a mark far out, and the centre too.", "The shares of the highest filled and the lowest empty state are means over any states that are degenerate with them. Those within 0.3 eV can differ, since a flatter band nearby can outweigh that state.", "The empty d shell of Cs isn't projected on, so the other atoms' shares take in part of that weight.", "These states are calculated without spin–orbit coupling, which would split Cs 5p.", "The remaining notes are on the crystal's structure and ground state.", "The gap in r²SCAN is typically 20 to 30% too narrow, by our tests."], "caution": "Some of these results are doubtful; see the notes after them.", "structure": {"cell": {"a": 6.987, "b": 14.222, "c": 17.476, "beta": 108.01}, "sites": [["Cs", "4e", -0.0051, 0.1087, 0.4158], ["Cs", "4e", 0.1112, 0.1224, 0.8634], ["Cs", "4e", 0.1261, 0.691, 0.3042], ["Cs", "4e", 0.2801, 0.5868, 0.5298], ["Cs", "4e", 0.3499, 0.5119, 0.7818], ["Cs", "4e", 0.4479, 0.6572, 0.9906], ["Ge", "4e", 0.1616, 0.1301, 0.6347], ["Ge", "4e", 0.2693, 0.151, 0.1036], ["Ge", "4e", 0.4547, 0.244, 0.2834], ["O", "4e", 0.068, 0.5962, 0.8566], ["O", "4e", 0.1062, 0.0622, 0.1109], ["O", "4e", 0.1202, 0.2423, 0.5825], ["O", "4e", 0.2744, 0.0551, 0.5837], ["O", "4e", 0.2978, 0.7296, 0.6644], ["O", "4e", 0.306, 0.1947, 0.3359], ["O", "4e", 0.3297, 0.15, 0.7354], ["O", "4e", 0.3978, 0.1357, 0.0346], ["O", "4e", 0.4573, 0.1692, 0.2002]], "relaxed_in": "r²SCAN", "starting_structure": "a measured one from the Crystallography Open Database"}, "values": {"filled_shells": {"Cs 5p": {"electrons_per_atom": 5.9, "centre_eV": -7.0, "lower_mark_eV": -7.7, "upper_mark_eV": -6.3}, "Ge 4s": {"electrons_per_atom": 0.6, "centre_eV": -7.2, "lower_mark_eV": -15.3, "upper_mark_eV": -4.0}, "Ge 4p": {"electrons_per_atom": 1.0, "centre_eV": -3.35, "lower_mark_eV": -6.5, "upper_mark_eV": -1.0}, "O 2p": {"electrons_per_atom": 5.1, "centre_eV": -1.47, "lower_mark_eV": -5.0, "upper_mark_eV": -0.1}}, "shares_within_0.3_eV_of_the_valence_band_top_percent": {"O 2p": 95, "the rest": 5}, "shares_within_0.3_eV_of_the_conduction_band_bottom_percent": {"O 2p": 7, "Ge 4s": 5, "the rest": 87}, "shares_of_the_highest_filled_state_percent": {"O 2p": 96, "the rest": 4}, "shares_of_the_lowest_empty_state_percent": {"O 2p": 6, "Ge 4s": 5, "the rest": 90}}, "ground_state": {"method": "r²SCAN", "program": "our DFT code", "energy_above_hull_meV_per_atom": 0, "magnetic_order": "none"}, "notes_on_the_results": {"notes": ["The highest energy at which Cs 5p holds most of the states is −6.32 eV, and the next band begins 1.45 eV above that.", "The rest of the states lies in shells that aren't named, such as most elements' outer s, or in no orbital, as between the atoms. At the conduction-band bottom it is so large that the named shells are a poor description. Most metals' empty p shells aren't projected on, so their neighbours' counts and shares take in part of that weight."]}, "run_times": {"this_property": ["Our DFT code, r²SCAN single point with density of states (72 atoms, 36 k-points, 128-point k-mesh for the density of states): 8.2 min on 16 vCPUs (AMD EPYC)."]}}